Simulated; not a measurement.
{"formula": "La10As3Se7", "space_group": "C2/m", "property": "electric field gradients and quadrupole couplings", "method": {"name": "r²SCAN+rVV10", "program": "dft", "known_error": "In our tests on 74 crystals, 83 quadrupole couplings of various elements lay typically 10% from the measured ones, and within 25% four times in five, though small ones can be far off."}, "notes": ["The gradients are for atoms at rest. Vzz is the tensor's principal value of largest size. A coupling is the size of eQVzz/h, for the isotope's tabulated quadrupole moment Q (Stone, IAEA, INDC(NDS)-0833, 2021). A site's number counts its element's sites in the structure's order."], "structure": {"cell": {"a": 7.475, "b": 21.61, "c": 7.482, "beta": 109.47}, "sites": [["La", "4i", 0.2465, 0, 0.7544], ["La", "8j", 0.2501, 0.0998, 0.2497], ["La", "8j", 0.2499, 0.2989, 0.2569], ["As", "2a", 0, 0, 0], ["As", "4h", 0, 0.3008, 0.5], ["Se", "2d", 0, 0.5, 0.5], ["Se", "4g", 0, 0.2, 0], ["Se", "4g", 0, 0.3996, 0], ["Se", "4h", 0, 0.0997, 0.5]], "relaxed_in": "r²SCAN+rVV10", "starting_structure": "a guess, made by putting other elements into another crystal's structure, and relaxing or resizing it with learned potentials"}, "values": {"sites": {"La1": {"Vzz_1e21_V_per_m2": -3.18, "asymmetry": 0.01, "isotope": "139La", "quadrupole_coupling_size_MHz": 15.8, "highest_NQR_line_MHz": 3.39}, "La2": {"Vzz_1e21_V_per_m2": -7.24, "asymmetry": 0.02, "isotope": "139La", "quadrupole_coupling_size_MHz": 36.1, "highest_NQR_line_MHz": 7.73}, "La3": {"Vzz_1e21_V_per_m2": 3.42, "asymmetry": 0.18, "isotope": "139La", "quadrupole_coupling_size_MHz": 17.0, "highest_NQR_line_MHz": 3.64}, "As1": {"Vzz_1e21_V_per_m2": -1.54, "asymmetry": 0.03, "Vzz_axis": "towards a neighbouring La", "isotope": "75As", "quadrupole_coupling_size_MHz": 11.5, "highest_NQR_line_MHz": 5.77}, "As2": {"Vzz_1e21_V_per_m2": -1.24, "asymmetry": 0.07, "Vzz_axis": "towards a neighbouring La", "isotope": "75As", "quadrupole_coupling_size_MHz": 9.31, "highest_NQR_line_MHz": 4.66}, "Se1": {"Vzz_1e21_V_per_m2": 1.84, "asymmetry": 0.06}, "Se2": {"Vzz_1e21_V_per_m2": 1.06, "asymmetry": 0.6}, "Se3": {"Vzz_1e21_V_per_m2": -0.88, "asymmetry": 0.21}, "Se4": {"Vzz_1e21_V_per_m2": 0.34, "asymmetry": 0.62}}}, "ground_state": {"method": "r²SCAN+rVV10", "program": "dft", "energy_above_hull_meV_per_atom": 1, "magnetic_order": "none"}, "notes_on_the_results": {"notes": ["By Löwdin's projections, As1's p orbital along the axis of Vzz holds 1.31 electrons, and the two across it 1.31 each on average; As2's p orbital along the axis of Vzz holds 1.31 electrons, and the two across it 1.31 each on average. These counts move charge from anions to cations, so they compare only between sites with like neighbours, and to about 0.03 electron. In our tests an imbalance of under 0.2 electron followed the gradient poorly.", "At La1, La2, La3, Se1, Se2, Se3 and Se4, a coarser mesh of k-points may change the gradient by up to a quarter, or by 0.04 × 10²¹ V/m² where it is small."]}, "run_times": {"this_property": ["r²SCAN+rVV10 single point with electric field gradients, 2 runs (20 atoms): 41 s (192 k-points) and 57 s (360 k-points) on 16 vCPUs (AMD EPYC).", "r²SCAN+rVV10 single point (20 atoms, 192 k-points): 55 s on 16 vCPUs (AMD EPYC).", "Together these used 41 vCPU-minutes."]}}